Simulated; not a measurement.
{"material": "R-3m Bi(0001) on P6/mmm ThNi₂(10-11)", "family": "joints between two conductors", "design": {"substrate": "ThNi2", "film": "Bi", "fit": 1}, "method": "One abrupt interface between two stoichiometric slabs in vacuum, at 0 K, with the film strained to the substrate. Indices are on the axes of each space group's standard setting. Each crystal was relaxed beforehand in r²SCAN+rVV10 in VASP. The learned potential PET-MAD ranked its faces and endings, and with D3 chose the arrangement, and but for magnetic metals and some other magnets set the film's thinning and inner displacements and each slab's far face, which DFT holds as they are. r²SCAN+rVV10 in our DFT code (PAW, 480 eV, dipole correction) relaxed up to 6 Å on each side of the interface, and the same atoms of each slab alone, for up to three pairs of endings. The values are those of the pair with the highest work of separation less the cost of its two cuts, which is the potential's less what the bare slabs gain in DFT.", "check_against_measurements": {"summary": "The works were compared with published values for 30 pairs. The 6 pairs of solid elements, whose values rest on estimated surface energies, were 0.27 J/m² off (root mean square), but the 24 of a metal on a carbide, nitride or boride, mostly measured as liquid drops and then raised by 28% (the median by which the solid metals' calculated surface energies exceed their liquids' measured surface tensions), were 1.3 J/m² too high on average, and their differences hardly beat predicting none (1.15 against 1.26 J/m²). The work functions of 41 faces, nearly all of elements, were 0.31 eV off, and 0.11 eV too low on average. Works between other compounds, and the distance, are unchecked. About a fifth of the library was added after this comparison: most of its magnets, ordered alloys and semimetals, every crystal of over 24 atoms, and those with Pr, Nd or a noble gas.", "properties": {"work of separation": {"bar": "missed, with an error in a change of 1.18 J/m², against a bar of 0.45 and 1.44 for predicting no change", "least_change_taken_as_resolved": "1.45 J/m²"}, "contact potential": {"bar": "missed, with an error in a change of 0.41 eV, against a bar of 0.30 and 0.82 for predicting no change", "least_change_taken_as_resolved": "0.45 eV"}}}, "warnings": ["Nothing tests how far the two crystals would react in time, or whether this interface could be grown. Other faces, endings or oxygen contents can give very different values."], "caution": "Some of these results are doubtful; see the notes after them.", "substrate": {"formula": "ThNi2", "space_group": "P6/mmm", "lattice_lengths_A": [4.066, 4.066, 3.759], "face": "(10-11)", "cells_in_the_ending": 1, "outer_planes_before_relaxing": "Ni, Th at 0.4 Å, Ni at 0.9 Å, Ni at 2.6 Å", "on_the_relaxed_bare_face": "each element's outermost atom lies at a depth of 0.0 Å for Ni and 0.0 Å for Th", "bare_work_function_eV": 3.37}, "film": {"formula": "Bi", "space_group": "R-3m", "lattice_lengths_A": [4.524, 4.524, 12.052], "face": "(0001)", "cells_in_the_ending": 1, "outer_planes_before_relaxing": "Bi, Bi at 1.6 Å", "note": "The lattice lengths are the unstrained crystal's, and the bare levels the strained film's.", "bare_work_function_eV": 4.1}, "fit": "6 cells of Bi(0001) on 5 of ThNi₂(10-11), with [10-10] along [1-10-1], in 104.7 Å² and 111 atoms; the film is strained by +2.3% and −3.8% in the plane and +1.6% along its normal", "values": {"work_of_separation_J_per_m2": 1.52, "shortest_distance_across_A": 2.63, "contact_potential_eV": 0.73}, "standard_errors": {}, "definitions": {"work_of_separation_J_per_m2": "The energy to part the interface into two relaxed slabs, with the film still strained.", "shortest_distance_across_A": "The shortest distance between an atom of the substrate and one of the film.", "contact_potential_eV": "The film's work function less the substrate's, on the bare faces that join."}, "search": ["the learned potential PET-MAD, with D3's dispersion, relaxed 32 placings, and has a work of separation of 1.50 J/m² for this one", "ThNi₂ ends, before relaxing and in one cell of its face, in Ni, Th at 0.4 Å, Ni at 0.9 Å, Ni at 2.6 Å", "Bi ends, before relaxing and in one cell of its face, in Bi, Bi at 1.6 Å"], "other_endings": [], "bonding": "shortest distance across 2.63 Å (Bi–Ni, the film's atom first); contacts within 1.17 times their covalent radii and 0.7 Å of both atoms' shortest: Bi–Ni 17.2 per nm² at 2.63–2.98 Å, Bi–Th 1.9 per nm² at 3.33–3.98 Å", "structure": {"cell_A": [[6.099, 5.15, 0.0], [-8.132, 10.301, 0.0], [0.0, 0.0, 35.84]], "symbols": "Ni Th Ni Ni Th Ni Ni Th Ni Ni Th Ni Ni Th Ni Ni Th Ni Ni Th Ni Ni Th Ni Ni Th Ni Ni Th Ni Ni Th Ni Ni Th Ni Ni Th Ni Ni Th Ni Ni Th Ni Ni Th Ni Ni Th Ni Ni Th Ni Ni Th Ni Ni Th Ni Ni Th Ni Ni Th Ni Ni Th Ni Ni Th Ni Ni Th Ni Bi Bi Bi Bi Bi Bi Bi Bi Bi Bi Bi Bi Bi Bi Bi Bi Bi Bi Bi Bi Bi Bi Bi Bi Bi Bi Bi Bi Bi Bi Bi Bi Bi Bi Bi Bi", "substrate_atoms": 75, "positions_from_the_learned_potential_A": [[-2.02, 12.75, 6.5], [0.02, 10.8, 6.53], [-6.08, 8.71, 6.91], [-2.0, 10.49, 8.47], [-2.02, 13.44, 9.13], [0.03, 11.21, 9.47], [-0.0, 12.81, 11.17], [-2.03, 10.64, 11.6], [-2.03, 13.61, 12.03], [-2.06, 15.22, 13.75], [-6.06, 7.91, 14.1], [-2.02, 10.86, 14.51], [-2.0, 12.65, 15.95], [-4.02, 10.43, 16.7], [-6.05, 8.35, 16.97], [0.02, 7.6, 6.5], [2.06, 5.65, 6.53], [2.05, 8.71, 6.91], [0.03, 5.34, 8.47], [0.01, 8.29, 9.13], [2.06, 6.05, 9.47], [2.03, 7.66, 11.17], [-0.0, 5.49, 11.6], [0.0, 8.46, 12.03], [0.03, 10.06, 13.75], [2.02, 7.91, 14.19], [-0.04, 5.8, 14.58], [-0.09, 7.51, 16.24], [-2.14, 5.24, 16.71], [1.99, 8.36, 17.33], [-4.05, 7.6, 6.5], [-2.01, 5.65, 6.53], [-2.02, 8.71, 6.91], [-4.04, 5.34, 8.47], [-4.05, 8.29, 9.13], [-2.0, 6.05, 9.47], [-2.03, 7.66, 11.17], [-4.07, 5.49, 11.6], [-4.07, 8.46, 12.03], [-4.06, 10.07, 13.75], [-2.01, 7.93, 14.17], [-4.07, 5.77, 14.58], [-3.94, 7.53, 16.13], [-0.0, 10.35, 16.7], [-2.08, 8.48, 17.43], [2.05, 2.45, 6.5], [-4.04, 10.8, 6.53], [4.08, 3.55, 6.91], [-6.07, 10.49, 8.47], [2.05, 3.13, 9.13], [-4.04, 11.21, 9.47], [-4.07, 12.81, 11.17], [-6.1, 10.64, 11.6], [2.03, 3.31, 12.03], [1.98, 4.93, 13.74], [-4.13, 13.05, 14.08], [-6.11, 10.86, 14.58], [1.88, 2.36, 16.08], [0.03, 0.17, 16.67], [-4.05, 13.52, 16.89], [4.08, 7.6, 6.5], [0.02, 0.5, 6.53], [0.01, 3.55, 6.91], [4.1, 5.34, 8.47], [-2.02, 3.13, 9.13], [0.03, 0.9, 9.47], [-0.0, 2.51, 11.17], [4.07, 5.49, 11.6], [-2.03, 3.31, 12.03], [-2.05, 4.94, 13.72], [-0.08, 2.77, 14.14], [4.02, 5.67, 14.66], [4.02, 7.52, 16.15], [1.83, 5.25, 16.68], [-0.06, 3.28, 17.33], [0.51, 5.18, 29.34], [0.79, 2.6, 27.72], [2.71, 4.3, 25.15], [0.3, 5.16, 23.52], [-3.29, 13.59, 21.35], [2.24, 2.5, 18.69], [-4.92, 12.05, 29.34], [-4.63, 9.47, 27.72], [-2.71, 11.17, 25.15], [-5.13, 12.0, 23.53], [2.11, 9.73, 19.65], [-1.9, 9.97, 19.69], [4.91, 6.04, 29.34], [-2.94, 13.76, 27.72], [-7.11, 10.31, 25.15], [4.71, 6.01, 23.5], [-4.85, 9.56, 21.13], [-1.99, 12.87, 18.6], [-2.21, 8.61, 29.34], [-1.92, 6.03, 27.72], [0.0, 7.74, 25.15], [-2.44, 8.6, 23.53], [2.43, 5.04, 20.69], [-0.08, 7.39, 18.88], [-0.51, 12.9, 29.34], [-0.23, 10.32, 27.72], [-4.4, 6.88, 25.15], [-0.7, 12.93, 23.49], [-0.69, 4.39, 19.74], [-4.25, 7.55, 18.79], [2.2, 9.47, 29.34], [2.48, 6.89, 27.72], [-1.69, 3.44, 25.15], [1.99, 9.45, 23.53], [0.58, 0.52, 20.52], [3.96, 6.96, 18.74]], "relaxed_positions_A": [[-2.02, 12.75, 6.5], [0.02, 10.8, 6.53], [-6.08, 8.71, 6.91], [-2.0, 10.49, 8.47], [-2.02, 13.44, 9.13], [0.03, 11.21, 9.47], [0.0, 12.81, 11.17], [-2.03, 10.64, 11.6], [-2.03, 13.61, 12.03], [-2.09, 15.2, 13.75], [-6.06, 7.9, 14.17], [-2.05, 10.84, 14.53], [-2.01, 12.65, 15.99], [-4.05, 10.41, 16.73], [-6.07, 8.38, 17.02], [0.02, 7.6, 6.5], [2.06, 5.65, 6.53], [2.05, 8.71, 6.91], [0.03, 5.34, 8.47], [0.01, 8.29, 9.13], [2.06, 6.05, 9.47], [2.03, 7.66, 11.17], [0.0, 5.49, 11.6], [0.0, 8.46, 12.03], [0.01, 10.05, 13.76], [2.02, 7.92, 14.26], [-0.06, 5.8, 14.58], [-0.09, 7.48, 16.28], [-2.1, 5.25, 16.74], [2.0, 8.39, 17.41], [-4.05, 7.6, 6.5], [-2.01, 5.65, 6.53], [-2.02, 8.71, 6.91], [-4.04, 5.34, 8.47], [-4.05, 8.29, 9.13], [-2.0, 6.05, 9.47], [-2.03, 7.66, 11.17], [-4.07, 5.49, 11.6], [-4.07, 8.46, 12.03], [-4.09, 10.05, 13.76], [-2.02, 7.93, 14.23], [-4.08, 5.76, 14.58], [-3.96, 7.5, 16.18], [0.02, 10.34, 16.73], [-2.07, 8.5, 17.48], [2.05, 2.45, 6.5], [-4.04, 10.8, 6.53], [4.08, 3.55, 6.91], [-6.07, 10.49, 8.47], [2.05, 3.13, 9.13], [-4.04, 11.21, 9.47], [-4.07, 12.81, 11.17], [-6.1, 10.64, 11.6], [2.03, 3.31, 12.03], [1.95, 4.93, 13.73], [-4.14, 13.07, 14.15], [-6.13, 10.86, 14.54], [1.87, 2.28, 16.13], [-0.01, 0.13, 16.68], [-4.06, 13.51, 16.92], [4.08, 7.6, 6.5], [0.02, 0.5, 6.53], [0.01, 3.55, 6.91], [4.1, 5.34, 8.47], [-2.02, 3.13, 9.13], [0.03, 0.9, 9.47], [0.0, 2.51, 11.17], [4.07, 5.49, 11.6], [-2.03, 3.31, 12.03], [-2.07, 4.94, 13.72], [-0.09, 2.78, 14.21], [3.99, 5.71, 14.62], [4.01, 7.49, 16.22], [1.87, 5.24, 16.7], [-0.02, 3.32, 17.37], [0.52, 5.13, 29.35], [0.81, 2.55, 27.73], [2.73, 4.26, 25.16], [0.32, 5.13, 23.53], [-3.27, 13.64, 21.39], [2.24, 2.53, 18.73], [-4.9, 12.0, 29.35], [-4.61, 9.42, 27.73], [-2.69, 11.13, 25.16], [-5.12, 11.97, 23.53], [2.14, 9.74, 19.71], [-1.89, 10.0, 19.71], [4.93, 5.99, 29.35], [-2.92, 13.71, 27.73], [-7.09, 10.27, 25.16], [4.73, 5.98, 23.51], [-4.78, 9.65, 21.09], [-2.02, 12.89, 18.64], [-2.19, 8.57, 29.35], [-1.9, 5.99, 27.73], [0.02, 7.69, 25.16], [-2.42, 8.55, 23.51], [2.4, 5.07, 20.77], [-0.06, 7.39, 18.94], [-0.49, 12.86, 29.35], [-0.21, 10.28, 27.73], [-4.38, 6.83, 25.16], [-0.67, 12.87, 23.47], [-0.66, 4.4, 19.77], [-4.27, 7.56, 18.83], [2.22, 9.43, 29.35], [2.5, 6.85, 27.73], [-1.67, 3.4, 25.16], [2.01, 9.41, 23.53], [0.57, 0.59, 20.59], [3.94, 6.98, 18.82]], "largest_force_eV_per_A": 0.019}, "notes_on_the_results": {"warnings": ["Bi has few states at its Fermi level, which its faces, strain or doping can therefore move, and it's calculated without spin–orbit coupling.", "The joined cell has rearranged, moving an atom of Bi in Bi by 2.9 Å, and another search could end elsewhere."]}, "run_times": ["structure search with the learned potential PET-MAD and D3 (111 atoms): 153 s on 16 vCPUs (AMD EPYC).", "r²SCAN+rVV10 relaxation of a slab in our DFT code, 3 runs (36 to 111 atoms): 25 to 406 s each on 16 vCPUs (Intel Xeon).", "r²SCAN+rVV10 single point of a slab in our DFT code (111 atoms): 429 s on 60 vCPUs (AMD EPYC).", "r²SCAN+rVV10 single point of a slab in our DFT code, 2 runs (36 to 75 atoms): 35 to 420 s each on 16 vCPUs (Intel Xeon)."]}